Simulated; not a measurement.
{"formula": "Ba2Pd6ZnAs", "space_group": "C2/m", "property": "orbital make-up of the electronic states", "method": {"name": "r²SCAN, with Löwdin's projections of the states", "program": "our DFT code", "known_error": "In our tests on 61 crystals, our DFT code and VASP agreed within 0.05 eV on a centre and 1 point on a share nine times in ten, but another choice of orbitals often changes a share by 10 to 60% of itself, and typically moves a centre by 0.1 eV, or by 0.3 for an early metal's d and 0.7 for a metal's p."}, "notes": ["Our DFT code projects the states on free atoms' orbitals, made orthogonal by Löwdin's method, and our own script averages over energy, so counts and shares are approximate.", "A shell's centre is the mean energy of the middle 80% of its filled states, over all its element's atoms, and its marks are the means around their 10% and 90% points. Its count includes its share of the bonds, so a formally empty shell has one too.", "In our tests against measurement (in arXiv:1505.05245 and arXiv:2007.11150), r²SCAN put the d states of Zn and Cd 1.6 to 3.2 eV too high.", "Energies are from the Fermi level, and states are counted down to −12 eV, or −17 for Ba 5p, Zn 3d, As 4s and As 4p. A shell may have gaps between its marks, so its centre is a mean and needn't be a level. Weight in a distant band can pull a mark far out, and the centre too.", "Densities of states are of both spins, and are converged to about 5%, except beside narrow peaks and in dips. Those at the Fermi level are averaged over about 0.1 eV, so beside a steep edge they take in its tail.", "The rest of the states lies in shells that aren't named, such as most elements' outer s, or in no orbital, as between the atoms. Most metals' empty p shells aren't projected on, so their neighbours' counts and shares take in part of that weight.", "The empty d shell of Ba is projected on for the shares, and not for the counts.", "The d shell of Ba is wide enough to take in part of the neighbours' states, so its weight at the Fermi level can be too high.", "These states are calculated without spin–orbit coupling, which would split Ba 5p."], "values": {"filled_shells": {"Ba 5p": {"electrons_per_atom": 6.0, "centre_eV": -13.48, "lower_mark_eV": -13.6, "upper_mark_eV": -13.1}, "Pd 4d": {"electrons_per_atom": 9.5, "centre_eV": -2.64, "lower_mark_eV": -4.2, "upper_mark_eV": -1.4}, "Zn 3d": {"electrons_per_atom": 10.0, "centre_eV": -7.03, "lower_mark_eV": -7.2, "upper_mark_eV": -6.6}, "As 4s": {"electrons_per_atom": 1.6, "centre_eV": -11.84, "lower_mark_eV": -12.2, "upper_mark_eV": -6.5}, "As 4p": {"electrons_per_atom": 3.8, "centre_eV": -3.86, "lower_mark_eV": -6.0, "upper_mark_eV": -0.5}}, "states_at_the_fermi_level_per_eV_per_atom": 0.39, "mean_states_per_eV_per_atom_in_ranges_from_the_fermi_level": {"−1.5 to 0 eV": 0.67, "−0.3 to 0 eV": 0.3, "0 to 0.3 eV": 0.29, "0 to 1.5 eV": 0.34}, "shares_at_the_fermi_level_percent": {"Pd 4d": 46, "As 4p": 24, "Ba 5d": 9, "As 4s": 1, "the rest": 20}, "states_at_the_fermi_level_per_eV_per_atom_of_its_element": {"Ba 5d": 0.18, "Pd 4d": 0.29, "Zn 3d": 0.013, "As 4s": 0.021, "As 4p": 0.92}}, "structure": {"cell": {"a": 12.176, "b": 5.742, "c": 8.166, "beta": 130.06}, "sites": [["Ba", "4i", 0.2609, 0, 0.8085], ["Pd", "4i", 0.2472, 0, 0.3684], ["Pd", "8j", 0.0282, 0.238, 0.2925], ["Zn", "2a", 0, 0, 0], ["As", "2d", 0, 0.5, 0.5]], "relaxed_in": "r²SCAN", "starting_structure": "a calculated one from the Alexandria database"}, "ground_state": {"method": "r²SCAN", "program": "our DFT code", "energy_above_hull_meV_per_atom": 74, "magnetic_order": "none"}, "notes_on_the_results": {"notes": ["Within 1.5 eV of the Fermi level the density of states, per eV and atom and averaged over about 0.1 eV, is highest (1.60) at the lower end of that range. Within 1.5 eV of the Fermi level it is lowest (0.21) at +0.30 eV."]}, "run_times": {"this_property": ["Our DFT code, r²SCAN single point with density of states, 2 runs (10 atoms, 7×7×7 k-mesh, 14×14×14 k-mesh for the density of states): 1.8 to 2.4 min each on 16 vCPUs (Intel Xeon).", "Of these, the runs added for the analysis of the shells (methods run: r²SCAN) used 28 vCPU-minutes.", "Of these, the runs added for the analysis of the Fermi level (methods run: r²SCAN) used 38 vCPU-minutes.", "A calculation may also rest on runs that weren't added for it."]}}